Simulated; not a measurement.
{"property": "hyperfine couplings of a paramagnetic defect, as ESR and ENDOR would see them", "host": "hexagonal La₂O₃", "formula": "La2O3", "defect": "N on a site of O next to an interstitial H", "symbol": "N_O–H_i", "charge": 1, "spin_S": "1/2", "lies_on": "site 1 of O's 2 kinds (6 La at a mean 2.73 Å in the crystal)", "method": "Every coupling is calculated by DFT, and not measured, in the plane-wave PAW program VASP 6.6.1 (a patched build), with the tensors as in Szász, Hornos, Marsman and Gali (Phys. Rev. B 88, 075202). Each is under its method's name: the screened hybrid HSE06; DD-PBE0, an unscreened hybrid with a share of 1/ε∞ = 0.225 of exact exchange (with ε∞ from r²SCAN in our DFT code); the meta-GGA r²SCAN; or the GGA PBEsol. With less exact exchange a trapped carrier tends to spread further. The cell has 120 sites, on r²SCAN's lattice from our DFT code, with the Γ point alone, a cutoff of 400 eV and the PAW files H, La_GW, N and O. The starting structure and the spin came from an earlier search over sites, shapes and spins, in r²SCAN and HSE06 in our DFT code. HSE06 relaxed it at that spin, aiming at forces under 0.05 eV/Å. Each method was then made self-consistent at that one structure and spin, from HSE06's orbitals. The contact term includes VASP's perturbative term for the core's polarisation at N and O, which VASP finds with a GGA's potential in every method. It leaves out the frozen core's polarisation at La. No quadrupole coupling is given for La, as the field gradient there depends too much on the PAW file or on spin–orbit coupling. The calculation is scalar-relativistic, with no spin–orbit coupling, and so has no g shift and no orbital term. It has no vibrations either. Nuclear spins, moments and abundances are from EasySpin's table, after Stone (IAEA INDC(NDS)-0658 and 0650).", "lab_check": "For nuclei other than transition-metal guests' own, the method passed its check against 73 measured couplings of 45 centres: HSE06's median error in a coupling's size was 7%, with 65 within 30%. DD-PBE0's was 7%, r²SCAN's 10% and PBEsol's 19%. HSE06's median error in 16 measured quadrupole couplings' sizes was 8%, and 58 of 71 centres had the point group of their source's model. Signs weren't checked, and many of the measured values were read from abstracts or from others' tables. Another 8 measured centres have no finished calculation.", "known_error": "In tests in HSE06 on a few centres, the largest coupling of the atom with the most spin changed by up to 7% in a cell twice as large (5 centres, in SiC, AlN, Si₃N₄ and HfO₂), by up to 3% with a higher cutoff and finer grids (9 centres), and by under 1% when relaxed further (10). In the first two of those tests, weaker couplings changed by up to 11% and 6%. All of those were at the Γ point. For five more centres in smaller cells of InGaZnO₄, In₂O₃ and ZnO, three of them at a mean-value point, the higher cutoff and finer grids changed none by over 4%. In narrower gaps the spin reaches further, and the errors are larger: for Se⁺ in Si, in PBEsol, 512 sites on a mesh changed the nearest Si's coupling by about 20%, and a weaker one by over a factor of two. Each PAW file was tested on a few small radicals or free ions, against all-electron X2C in PySCF in the same functional, with the coupling's operator by our own code. Each isotope below has VASP's error in a for the worst test with s-like spin, and for the worst with pure p or d spin, whose a comes from polarisation alone, where there was such a test. Those errors are percentages of the all-electron HSE06 value, and a positive one lies on the side away from zero. With p or d spin, much of r²SCAN's and PBEsol's difference from HSE06 in a is this error in the core's treatment, so b and the atoms' spins compare the functionals more fairly. The field gradients weren't tested in that way. Quadrupole couplings of B, Zn, Ga, Ge and In may be somewhat off. Searching 61 defects again, with three times the random moves, found a lower state at 7 of their 183 stable charges (4%).", "definitions": "Couplings are for H = S·A·I, with the state's whole spin S, and include the sign of the isotope's magnetic moment. The isotropic part a is the contact term. The axial part b is half of the dipolar principal value of largest size, so an axial tensor has a + 2b along its axis and a − b across it. At g = 2, 28.0 MHz splits a line by 1 mT. Vzz is the electric field gradient's principal value of largest size, and η is |Vxx − Vyy|/|Vzz|. In the methods other than HSE06, b and Vzz are from the principal values whose axes lie nearest to HSE06's. An atom's spin is the net spin, in electrons, of all the space that is nearer to it than to any other atom, so a vacancy's is shared among its neighbours. The parts by angular momentum are those within its PAW sphere, which misses much of a diffuse orbital and can take in some of a neighbour's. Places are in Å from the defect's middle. They and the axes are in the Cartesian frame of the primitive cell below. A small v is a vacancy.", "notes": ["In the search this charge was never the lowest, at any Fermi level in the gap, so it would be seen only out of equilibrium, as after light or irradiation.", "In PBEsol the spin on its main atom has another shape than in HSE06, so the electronic state there is probably another one.", "A list of an atom's neighbours stops at twelve, so more can lie within its range of lengths."], "structure_in_HSE06": {"in_words": "One N lies on a 6-fold site of O, with 1 H at 1.03 Å, 6 La at 2.78 to 2.92 Å and 5 O at 3.02 to 3.13 Å. One H lies between the sites, with 1 N at 1.03 Å, 3 O at 2.41 to 2.54 Å and 3 La at 2.47 to 2.52 Å. Those two atoms are 1.03 Å apart.", "atoms_as_element_x_y_z_spin": ["N 0.01 0.01 -0.51 0.79", "H -0.01 -0.01 0.51 0.06", "O -1.85 1.10 1.60 0.03", "O 0.03 -2.18 1.62 0.02", "La -2.09 -1.22 1.06 0.00", "La 0.06 2.44 1.07 0.01", "La 2.15 -1.19 1.08 0.01", "O 1.95 1.12 1.67 0.00", "La -2.00 1.16 -2.05 0.01", "La 0.00 -2.32 -2.06 0.01", "La 2.04 1.18 -2.04 0.00", "O 1.95 -1.11 -2.63 0.02", "O 0.02 2.25 -2.64 0.01", "O -1.94 -1.12 -2.68 0.00", "O -1.99 -1.16 3.46 0.00", "O 0.03 2.34 3.47 0.00", "O 2.04 -1.16 3.47 0.00"]}, "spin_on_all_atoms_by_element": {"HSE06": {"H": 0.06, "La": 0.03, "N": 0.8, "O": 0.12}, "DD-PBE0": {"H": 0.06, "La": 0.03, "N": 0.79, "O": 0.13}, "r²SCAN": {"H": 0.05, "La": 0.02, "N": 0.75, "O": 0.17}, "PBEsol": {"H": 0.05, "La": 0.03, "N": 0.62, "O": 0.3}}, "isotopes": {"¹H": {"I": "1/2", "γ/2π_MHz/T": 42.577, "natural_abundance_percent": 99.9885, "tests_on_radicals": {"with s-like spin": {"all_electron_a_in_HSE06_MHz": 1440, "VASP's_error_percent": {"HSE06": 0, "r²SCAN": 1, "PBEsol": 0}}}}, "¹⁴N": {"I": "1", "γ/2π_MHz/T": 3.078, "Q_barn": 0.02044, "natural_abundance_percent": 99.632, "tests_on_radicals": {"with s-like spin": {"all_electron_a_in_HSE06_MHz": 127, "VASP's_error_percent": {"HSE06": 2, "r²SCAN": 13, "PBEsol": 5}}, "with pure p spin": {"all_electron_a_in_HSE06_MHz": 26.2, "VASP's_error_percent": {"HSE06": 6, "r²SCAN": 67, "PBEsol": 22}}, "VASP's_error_in_b_in_HSE06_percent": 3}}, "¹³⁹La": {"I": "7/2", "γ/2π_MHz/T": 6.061, "Q_barn": 0.2, "natural_abundance_percent": 99.91, "tests_on_radicals": {"with pure d spin": "none", "with s-like spin": {"all_electron_a_in_HSE06_MHz": 2920, "VASP's_error_percent": {"HSE06": -8, "r²SCAN": -11, "PBEsol": -17}}, "VASP's_error_in_b_in_HSE06_percent": -2}}, "¹⁷O": {"I": "5/2", "γ/2π_MHz/T": -5.774, "Q_barn": -0.0256, "natural_abundance_percent": 0.038, "tests_on_radicals": {"with s-like spin": {"all_electron_a_in_HSE06_MHz": -275, "VASP's_error_percent": {"HSE06": 3, "r²SCAN": 15, "PBEsol": 6}}, "with pure p spin": {"all_electron_a_in_HSE06_MHz": -58.8, "VASP's_error_percent": {"HSE06": 5, "r²SCAN": 69, "PBEsol": 19}}, "VASP's_error_in_b_in_HSE06_percent": 2}}}, "about_the_shells": "No symmetry was imposed on the runs. The approximate point group has those of the crystal's operations that keep the nearby atoms within 0.07 Å (0.2 Å in a flexible network, if its bonds match), and the main spins and their couplings within 15%, in HSE06 or on a mesh if one was run. Spins and tensors are averaged over it, since the supercell and its k-point often have less symmetry than the defect. Where they split like nuclei by more than that, the group found is too low. A shell is the nuclei of one element that lie about as far from the defect's middle and whose principal values match within about 5% of the largest, by symmetry or by chance. Its values are their mean, and its place, neighbours and axis are those of one of them. Only the defect's own atoms, those with the most spin and the most strongly coupled are given, and none that lies nearly as close to the defect's image in the next cell. The values are for one frozen structure, whose spin can be gathered on fewer atoms than ESR finds. A real centre that hops or tunnels between like distortions shows their average, and one on another of the host's sites may differ.", "approximate_point_group": "C1", "shells": [{"nucleus": "¹H", "count": 1, "role": "the defect's own", "place_Å": "-0.01 -0.01 0.51", "from_the_nearest_atom_with_the_most_spin_Å": 1.03, "neighbours": "1 N at 1.03 Å and 3 La at 2.47 to 2.52 Å", "spin_on_each_atom": {"HSE06": 0.059, "DD-PBE0": 0.059, "r²SCAN": 0.051, "PBEsol": 0.047}, "spin_in_its_sphere_in_HSE06": {"s": -0.012, "p": 0.008}, "isotropic_a_MHz": {"HSE06": -47.8, "DD-PBE0": -46.7, "r²SCAN": -47.1, "PBEsol": -32.3}, "axial_b_MHz": {"HSE06": 25.9, "DD-PBE0": 25.7, "r²SCAN": 25.1, "PBEsol": 20.6}, "principal_values_in_HSE06_MHz": [-96.3, -51.1, 3.9]}, {"nucleus": "¹⁴N", "count": 1, "role": "the defect's own and the one with the most spin in HSE06", "place_Å": "0.01 0.01 -0.51", "neighbours": "1 H at 1.03 Å and 6 La at 2.78 to 2.92 Å", "spin_on_each_atom": {"HSE06": 0.795, "DD-PBE0": 0.789, "r²SCAN": 0.752, "PBEsol": 0.618}, "spin_in_its_sphere_in_HSE06": {"s": 0.017, "p": 0.524}, "isotropic_a_MHz": {"HSE06": 19.1, "DD-PBE0": 18.5, "r²SCAN": 42.2, "PBEsol": 13.2}, "core's_part_of_a_in_HSE06_MHz": -37.8, "axial_b_MHz": {"HSE06": 37.8, "DD-PBE0": 37.6, "r²SCAN": 36.7, "PBEsol": -14.1}, "principal_values_in_HSE06_MHz": [94.6, -19.4, -18.0], "axis_of_b_in_HSE06": "-0.62 0.78 0.01", "quadrupole_coupling_eQVzz/h_MHz": {"HSE06": -5.52, "DD-PBE0": -5.5, "r²SCAN": -5.32, "PBEsol": 3.97}, "η_in_HSE06": 0.89}, {"nucleus": "¹³⁹La", "count": 1, "place_Å": "-2.00 1.16 -2.05", "from_the_nearest_atom_with_the_most_spin_Å": 2.78, "neighbours": "6 O at 2.30 to 2.78 Å and 1 N at 2.78 Å", "spin_on_each_atom": {"HSE06": 0.012, "DD-PBE0": 0.012, "r²SCAN": 0.011, "PBEsol": -0.002}, "spin_in_its_sphere_in_HSE06": {"s": 0.001, "p": 0.008, "f": 0.001}, "isotropic_a_MHz": {"HSE06": 14.5, "DD-PBE0": 13.0, "r²SCAN": 18.2, "PBEsol": -11.8}, "axial_b_MHz": {"HSE06": 19.7, "DD-PBE0": 19.9, "r²SCAN": 21.3, "PBEsol": 3.45}, "principal_values_in_HSE06_MHz": [54.0, -5.47, -4.98], "axis_of_b_in_HSE06": "0.65 -0.37 0.66"}, {"nucleus": "¹³⁹La", "count": 1, "place_Å": "2.15 -1.19 1.08", "from_the_nearest_atom_with_the_most_spin_Å": 2.92, "neighbours": "6 O at 2.27 to 2.69 Å, 1 H at 2.52 Å and 1 N at 2.92 Å", "spin_on_each_atom": {"HSE06": 0.01, "DD-PBE0": 0.01, "r²SCAN": 0.009, "PBEsol": -0.001}, "spin_in_its_sphere_in_HSE06": {"s": 0.001, "p": 0.007, "d": -0.001, "f": 0.001}, "isotropic_a_MHz": {"HSE06": 7.26, "DD-PBE0": 5.95, "r²SCAN": 11.3, "PBEsol": -9.83}, "axial_b_MHz": {"HSE06": 17.0, "DD-PBE0": 17.1, "r²SCAN": 18.7, "PBEsol": 4.29}, "principal_values_in_HSE06_MHz": [41.2, -9.92, -9.52], "axis_of_b_in_HSE06": "0.66 -0.40 0.63"}, {"nucleus": "¹³⁹La", "count": 1, "place_Å": "0.00 -2.32 -2.06", "from_the_nearest_atom_with_the_most_spin_Å": 2.8, "neighbours": "6 O at 2.31 to 2.79 Å and 1 N at 2.80 Å", "spin_on_each_atom": {"HSE06": 0.007, "DD-PBE0": 0.007, "r²SCAN": 0.006, "PBEsol": 0.002}, "spin_in_its_sphere_in_HSE06": {"s": 0.001, "p": 0.005, "d": -0.001, "f": 0.001}, "isotropic_a_MHz": {"HSE06": 6.49, "DD-PBE0": 5.65, "r²SCAN": 8.7, "PBEsol": -7.01}, "axial_b_MHz": {"HSE06": 12.8, "DD-PBE0": 12.9, "r²SCAN": 13.9, "PBEsol": 8.75}, "principal_values_in_HSE06_MHz": [32.0, -6.61, -5.95], "axis_of_b_in_HSE06": "0.01 0.75 0.67"}, {"nucleus": "¹³⁹La", "count": 1, "place_Å": "0.06 2.44 1.07", "from_the_nearest_atom_with_the_most_spin_Å": 2.91, "neighbours": "6 O at 2.28 to 2.69 Å, 1 H at 2.52 Å and 1 N at 2.91 Å", "spin_on_each_atom": {"HSE06": 0.005, "DD-PBE0": 0.005, "r²SCAN": 0.005, "PBEsol": 0.003}, "spin_in_its_sphere_in_HSE06": {"p": 0.004, "d": -0.001, "f": 0.001}, "isotropic_a_MHz": {"HSE06": 2.69, "DD-PBE0": 1.86, "r²SCAN": 5.38, "PBEsol": -5.81}, "axial_b_MHz": {"HSE06": 11.2, "DD-PBE0": 11.4, "r²SCAN": 12.4, "PBEsol": 9.9}, "principal_values_in_HSE06_MHz": [25.1, -8.76, -8.25], "axis_of_b_in_HSE06": "-0.03 0.77 0.63"}, {"nucleus": "¹³⁹La", "count": 1, "place_Å": "2.04 1.18 -2.04", "from_the_nearest_atom_with_the_most_spin_Å": 2.8, "neighbours": "6 O at 2.32 to 2.76 Å and 1 N at 2.80 Å", "spin_on_each_atom": {"HSE06": -0.005, "DD-PBE0": -0.005, "r²SCAN": -0.005, "PBEsol": 0.014}, "spin_in_its_sphere_in_HSE06": {"p": -0.001, "d": -0.002}, "isotropic_a_MHz": {"HSE06": -15.3, "DD-PBE0": -15.0, "r²SCAN": -17.9, "PBEsol": -1.68}, "axial_b_MHz": {"HSE06": -1.08, "DD-PBE0": -1.07, "r²SCAN": -1.24, "PBEsol": 22.7}, "principal_values_in_HSE06_MHz": [-17.4, -14.4, -14.0], "axis_of_b_in_HSE06": "0.75 0.36 -0.56"}, {"nucleus": "¹⁷O", "count": 1, "place_Å": "-1.85 1.10 1.60", "from_the_nearest_atom_with_the_most_spin_Å": 3.02, "neighbours": "4 La at 2.39 to 2.49 Å and 1 H at 2.41 Å", "spin_on_each_atom": {"HSE06": 0.028, "DD-PBE0": 0.029, "r²SCAN": 0.035, "PBEsol": 0.012}, "spin_in_its_sphere_in_HSE06": {"s": 0.001, "p": 0.025}, "isotropic_a_MHz": {"HSE06": -4.54, "DD-PBE0": -4.37, "r²SCAN": -6.26, "PBEsol": -0.3}, "core's_part_of_a_in_HSE06_MHz": 4.12, "axial_b_MHz": {"HSE06": -5.01, "DD-PBE0": -5.18, "r²SCAN": -5.96, "PBEsol": -1.99}, "principal_values_in_HSE06_MHz": [-14.6, 0.48, 0.46], "axis_of_b_in_HSE06": "-0.34 0.30 0.89", "quadrupole_coupling_eQVzz/h_MHz": {"HSE06": -1.02, "DD-PBE0": -1.04, "r²SCAN": -1.07, "PBEsol": -0.45}, "η_in_HSE06": 0.5}], "agreement_between_methods": {"about": "Each is against HSE06. The overlap is 1 − Σ|s − s′|/Σ(|s| + |s′|) over all atoms, and is 1 where their spins are the same. The counts and the mean are over the shells above that have a principal value of 5 MHz or more in HSE06, and the mean is of the changes' sizes, in the principal value whose axis lies nearest to that of HSE06's largest. DD-PBE0 has nearly HSE06's share of exact exchange in this host, so their agreement is little test.", "DD-PBE0": {"overlap_of_the_atoms'_spins": 0.99, "shells_with_the_same_sign_of_a": "8 of 8", "same_strongest_shell": true, "mean_change_in_the_largest_principal_value_percent": 2}, "r²SCAN": {"overlap_of_the_atoms'_spins": 0.95, "shells_with_the_same_sign_of_a": "8 of 8", "same_strongest_shell": false, "mean_change_in_the_largest_principal_value_percent": 16}, "PBEsol": {"overlap_of_the_atoms'_spins": 0.74, "shells_with_the_same_sign_of_a": "4 of 8", "same_strongest_shell": false, "mean_change_in_the_largest_principal_value_percent": 115}}, "host_crystal": {"space_group": "P-3m1", "primitive_cell_Å": ["3.9352 0.0000 0.0000", "-1.9676 3.4080 0.0000", "0.0000 0.0000 6.1270"], "supercell_matrix": [[2, 4, 0], [2, -2, 0], [-1, -2, -2]], "nearest_image_Å": 13.6}, "run_times": ["a rough start in PBEsol or PBEsol+U, an HSE06 relaxation, and the couplings in HSE06 and then in the three other methods, in VASP (121 atoms): 26,791 s on 16 vCPUs (AMD EPYC)."]}